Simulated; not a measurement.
{"formula": "InGeTe3", "space_group": "R-3", "property": "point defect", "of": {"defect": "N on Te's site"}, "method": {"name": "HSE06 supercell at one k-point, with the atoms held where r²SCAN+rVV10 left them after a search in PBEsol, and corrected for its size", "program": "VASP 6.6.1, with our DFT code for the band gap and the permittivities, and pydefect 0.10.1 for the correction", "known_error": "Only two deep acceptors' levels were checked, which were 0.06 and 0.13 eV deeper than measured."}, "notes": ["Charges from +1 to −1 were calculated, in a supercell of 50 atoms whose images lie 10.9 Å apart. There, at one mean-value k-point, away from Γ, VASP relaxed ten defect structures with PBEsol, and then, with r²SCAN+rVV10, the best at each charge that the defect held. A relaxation stops, often at its first step in the second functional, once it is predicted to gain under 4 meV more in the first or 8 meV in the second, and that gain is counted. One that runs out of steps may have up to 50 meV left. The size correction (after Kumagai and Oba) uses a static permittivity of 10 to 22 by axis.", "The remaining notes are on the crystal's structure and ground state.", "Without spin–orbit coupling, a narrow gap in r²SCAN+rVV10 of a compound of Sb, Te, Hg or Tl can be too wide as well as too narrow.", "With spin–orbit coupling a gap in r²SCAN+rVV10 is usually too narrow, so it needn't be nearer the real one than the gap without."], "caution": "Some of these results are doubtful; see the notes after them.", "structure": {"cell": {"a": 7.144, "c": 21.591}, "sites": [["In", "6c", 0, 0, 0.1664], ["Ge", "6c", 0, 0, 0.4442], ["Te", "18f", 0.0012, 0.348, 0.4119]], "relaxed_in": "r²SCAN+rVV10", "starting_structure": "a calculated one from the Open Quantum Materials Database"}, "values": {"host_band_gap_eV": 1.15, "stable_charges": [1, -1], "transition_levels": [{"charges": "+1/-1", "above_valence_band_eV": 0.27, "below_conduction_band_eV": 0.88}]}, "ground_state": {"method": "r²SCAN+rVV10", "program": "our DFT code", "energy_above_hull_meV_per_atom": 0, "magnetic_order": "none"}, "notes_on_the_results": {"notes": ["VASP then ran HSE06 on three of the defect's structures and on the perfect cell, with the atoms held. Those are the states that were stable in r²SCAN or might become so, and the hybrid hasn't tested any other charge. The valence-band top is the perfect cell's highest level, moved by r²SCAN's step from its k-point to the true top, and the gap of 1.1 eV is HSE06's by our DFT code. These values leave out spin–orbit coupling, which narrows the ground state's gap by 0.16 eV.", "As the Fermi level rises through the gap, the defect's charge goes from +1 to −1. (+1/−1) lies 0.27 eV above the valence-band top and 0.88 eV below the conduction-band bottom. It takes more than one electron at once (negative U), and there the charge 0 lies 0.17 eV higher.", "Counting from the valence-band top, the study from r²SCAN+rVV10's energies, in the same gap, has (+1/−1) at 0.09 eV.", "At a charge of −1, it has 1 Ge at 1.84 Å and 2 In at 2.23 Å, where Te had 1 Ge at 2.58 Å and 2 In at 3.01 Å, and lies 0.7 Å off the site. At a charge of +1, it has 2 Te at 2.09 Å and 1 In at 2.17 Å, where Te had 1 Ge at 2.58 Å and 2 In at 3.01 Å (of which 1 In is now 3.48 Å away and 1 Ge is now 4.42 Å away), and lies 2.7 Å off the site, and one In atom has moved 0.9 Å away from the defect's site.", "At a charge of +1 it has moved so far that it is really an interstitial beside a vacancy. Only the nearest neighbours are listed, so longer bonds may be left out."]}, "run_times": {"this_property": ["Our DFT code, r²SCAN single point, 2 runs (10 atoms): 7 s (50 k-points) and 13 s (128 k-points) on 4 vCPUs (AMD EPYC).", "Our DFT code, r²SCAN single point with band energies, 2 runs (10 atoms, 81 k-points): 7 s (bands at 60 k-points) and 8 s (bands at 88 k-points) on 16 vCPUs (AMD EPYC).", "Our DFT code, r²SCAN single point with band energies, 5 runs (10 atoms): from 10 s (81 k-points, bands at 7 k-points) to 23 s (81 k-points, bands at 19 k-points) on 4 vCPUs, summing to 69 s.", "Our DFT code, HSE06 single point with band energies (10 atoms, 4×4×4 k-mesh, bands at 3 k-points): 1.7 min on 16 vCPUs (AMD EPYC).", "Our DFT code, r²SCAN DFPT Γ-point phonons, permittivity and Born charges with their ground state (10 atoms, 81 k-points, 9×9×9 k-mesh for the density and further k-points of its own for the field's response): 2.8 min on 16 vCPUs (AMD EPYC).", "pydefect, finite-size charge corrections, 11 runs: 2 to 3 s each on 4 vCPUs (AMD EPYC), summing to 25 s.", "Its runs, timed or not, include those on the perfect crystal, and the semilocal search for the defect's structures."]}}